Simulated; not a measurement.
{"material": "amorphous Si₉₁Ca₉ oxynitride with 29% N", "nominal_atomic_percent": {"Ca": 3.37, "N": 18.13, "O": 44.39, "Si": 34.11}, "how_its_cells_were_made": "The learned potential PET-MAD-S 1.6 cooled 6 melts of about 99 atoms (starting temperature 3700 to 4300 K) at 81 to 95 K/ps, with its pressure corrected to DFT's, to 45% of their starting temperature, and then to 300 K in a few ps. VASP, in r²SCAN+rVV10 without spin, then relaxed each glass's atoms and volume at 0 K. Springs kept the hot anions from pairing. So fast a quench leaves more disorder than a real glass has, and the composition may really crystallise or unmix.", "cell": "Number 3 of 6. One cell's values scatter about the glass's.", "atoms_in_the_cell": {"Ca": 3, "N": 18, "O": 44, "Si": 34}, "structure": {"method": "A learned potential's quench, last relaxed in r²SCAN+rVV10 by our DFT code.", "cubic_cell_side_angstrom": 11.175, "positions_angstrom": {"Ca": [[1.95, 6.64, 1.22], [2.53, 9.09, 8.78], [1.27, 1.43, 7.1]], "N": [[9.04, 1.59, 9.15], [9.55, 8.44, 3.6], [11.17, 8.1, 5.97], [9.62, 3.21, 10.94], [6.92, 1.75, 10.87], [5.73, 4.6, 3.43], [10.94, 5.08, 1.56], [9.65, 2.8, 2.57], [7.77, 3.76, 4.44], [11.02, 11.16, 5.93], [4.66, 0.89, 10.71], [2.37, 9.79, 6.17], [2.81, 1.92, 8.83], [9.33, 0.2, 3.71], [4.67, 3.61, 10.1], [0.84, 6.76, 3.47], [6.77, 11.05, 8.74], [5.16, 2.27, 4.6]], "O": [[6.85, 5.05, 10.59], [0.94, 2.76, 1.27], [7.58, 6.51, 8.57], [9.9, 2.36, 5.25], [10.1, 4.93, 4.26], [5.17, 10.15, 6.31], [8.41, 0.62, 6.53], [11.04, 9.59, 10.3], [9.24, 6.14, 10.66], [6.43, 10.13, 0.2], [3.97, 10.89, 4.07], [10.24, 7.8, 8.5], [7.19, 1.73, 2.85], [0.59, 9.8, 7.91], [4.64, 6.14, 9.43], [9.18, 10.17, 8.47], [4.14, 10.74, 8.55], [3.08, 4.34, 2.1], [7.38, 6.73, 4.17], [8.96, 0.82, 0.96], [6.87, 5.32, 6.28], [4.32, 3.61, 7.23], [3.24, 1.49, 5.76], [5.55, 1.41, 7.13], [10.91, 7.63, 0.86], [9.29, 6.22, 6.61], [4.81, 5.62, 0.9], [2.5, 4.67, 8.75], [5.22, 3.03, 1.44], [2.97, 7.2, 7.72], [1.46, 3.53, 6.54], [10.77, 10.16, 1.72], [8.69, 6.49, 1.96], [2.78, 1.88, 3.04], [0.02, 3.49, 8.7], [7.14, 8.56, 2.23], [1.12, 3.92, 3.59], [2.29, 6.92, 10.29], [2.26, 10.72, 10.27], [8.84, 9.13, 0.31], [8.67, 4.18, 8.22], [0.47, 5.86, 7.61], [6.93, 7.59, 10.87], [0.52, 9.52, 3.97]], "Si": [[0.67, 9.73, 6.19], [1.98, 3.16, 2.47], [11.15, 7.94, 4.26], [7.29, 8.86, 0.63], [6.22, 0.23, 10.38], [4.73, 4.47, 2.06], [8.19, 7.6, 3.06], [5.24, 5.16, 10.54], [3.3, 0.57, 9.71], [3.06, 6.34, 9.01], [3.62, 3.33, 8.73], [8.61, 1.8, 10.86], [9.92, 6.31, 0.95], [1.05, 4.39, 7.76], [3.78, 1.34, 4.17], [10.26, 10.0, 3.26], [10.5, 9.36, 8.8], [9.66, 3.23, 9.15], [9.66, 0.73, 5.4], [8.77, 1.32, 2.51], [8.36, 0.35, 8.15], [10.57, 3.41, 1.21], [5.45, 11.06, 7.67], [3.75, 10.22, 5.54], [0.21, 5.25, 3.32], [6.47, 2.95, 3.69], [10.61, 7.0, 7.14], [6.92, 5.25, 4.61], [10.42, 9.17, 0.52], [7.71, 6.36, 10.16], [9.41, 3.46, 4.17], [8.07, 5.5, 7.39], [4.61, 2.36, 6.25], [5.35, 2.39, 11.1]]}}, "density": {"method": "The volume that VASP's r²SCAN+rVV10 gave after the learned potential's quench.", "known_error": "It was 4% from the measured density (root mean square) in 45 oxide glasses and dense films.", "g_per_cm3": 2.42}, "thermal_conductivity": {"method": "Calculated by the harmonic theory of Allen and Feldman, in r²SCAN+rVV10 without spin, by our plane-wave PAW DFT code. That relaxed the cell's atoms again at its volume, to 0.003 eV/Å, and found its force constants by perturbation theory, at 500 eV and Γ. They were interpolated to 4×4×4 wavevectors, with the long-ranged forces of the Born charges. A mode's diffusivity sums its couplings to the others by the heat flux, and we gave that sum's delta function a Gaussian's standard deviation of 1.6 meV, which is four spacings of the lower half of the modes. The modes have Bose–Einstein statistics, and the structure is frozen at every temperature. Anharmonicity, the long free paths of sound waves, any electrons' heat and a film's interfaces are left out.", "known_error": "It usually reads low, and it failed its check on films. For about 55 bulk oxide glasses at room temperature, it gave a median 0.8 of the measured value, and 0.65 to 1.1 for eight in ten. About a quarter of those were measured as diffusivities, which we multiplied by our own heat capacities. For 19 oxide and nitride films the median was 0.8 too, but that range was 0.5 to 1.6, and it predicted the changes between one laboratory's films no better than assuming none. In–Zn and In–Ga–Zn oxides read 0.45 to 0.75, and no oxide of Hf or Zr could be checked. Other temperatures are nearly unchecked, and the cold values can be much lower still, as Si₃N₄'s was at 100 K.", "at_300_k_w_per_m_k": 0.888, "along_x_y_and_z_at_300_k_w_per_m_k": [0.772, 0.922, 0.968], "by_temperature_w_per_m_k": {"100 K": 0.401, "150 K": 0.584, "200 K": 0.717, "250 K": 0.814, "300 K": 0.888, "400 K": 0.988, "500 K": 1.05, "600 K": 1.09}}, "dielectric_response": {"method": "Perturbation theory in r²SCAN+rVV10 by our DFT code, on a shifted 2×2×2 mesh, with the ions' part from the harmonic modes at Γ. One soft mode can dominate that part in a cell.", "known_error": "These weren't themselves checked against measurements. In 356 oxide cells both constants were a median 2% above those of a method in VASP, whose static constant erred by about 25% against measured oxides. That one was 1.6 to 1.8 times too high for five of nine films with much La or Zr, and only 0.4 to 0.6 of the four highest measured constants, those of Nb₂O₅, SrTa₂O₆, LaLuO₃ and a bismuth borate.", "electronic_dielectric_constant": 2.59, "static_dielectric_constant": 5.79, "mean_born_charges_e": {"Ca": 2.33, "N": -2.06, "O": -1.71, "Si": 3.1}}, "run_times": ["r²SCAN+rVV10 relaxation, perturbation theory with a field and Allen–Feldman sums in our DFT code (99 atoms): 397 s on 16 vCPUs (AMD EPYC)."]}